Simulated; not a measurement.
{"formula": "LaBiO4", "space_group": "P2_1/c", "property": "lattice thermal conductivity", "of": {"temperature_K": 300}, "method": {"name": "the phonons' Boltzmann equation with three-phonon, four-phonon and isotope scattering, and wave-like tunnelling between branches, on forces from r²SCAN", "program": "The DFT code, phono3py 4.13 and FourPhonon 1.3, with our own scripts for the force constants", "known_error": "In our test of r²SCAN near 300 K on 44 crystals that are bonded in three dimensions, it lay typically 13% above single crystals' measured values and 50% above polycrystals', and one in ten was off by a factor of 2."}, "notes": ["The crystal is taken as perfectly ordered, and any mixing of its elements on one kind of site, as in a solid solution, would usually lower the conductivity, and greatly if their masses differ widely.", "The conductivity is a mean over directions, for the perfect lattice as it is at 0 K, whether or not that survives to this temperature.", "The force constants were fitted to the forces in 70 randomly displaced supercells, with Born charges found by perturbation theory with r²SCAN.", "The strongest bonds set the cubic forces' share, which says little of a loosely held atom.", "The carriers' medians are weighted by the heat that each mode carries, and that of the free path needn't be the product of the other two. These medians follow whichever modes still carry the heat, so more scattering can raise them.", "Branches are counted from the lowest at each wavevector.", "The phonons' mesh has 225 wavevectors, and a listed mode's share of the heat is that of all its equivalent wavevectors together. The modes nearest Γ also stand for the longer waves that the mesh misses, so their shares, and those of the lowest frequencies, depend on the mesh.", "Tunnelling between branches is in the conductivity, and is left out of the shares of the heat and of the medians.", "Wavevectors q are in the reciprocal axes of the conventional cell.", "The vibrations are calculated without spin–orbit coupling, which can shift them with such heavy atoms.", "The remaining notes are on the crystal's structure and ground state.", "The gap in r²SCAN is typically 20 to 30% too narrow, by our tests."], "structure": {"cell": {"a": 7.945, "b": 5.706, "c": 8.001, "beta": 99.07}, "sites": [["La", "4e", 0.1429, 0.2323, 0.3959], ["Bi", "4e", 0.3375, 0.7304, 0.191], ["O", "4e", 0.1169, 0.5146, 0.1681], ["O", "4e", 0.1631, 0.5036, 0.626], ["O", "4e", 0.3283, 0.6259, 0.9365], ["O", "4e", 0.4305, 0.0958, 0.8063]], "relaxed_in": "r²SCAN", "starting_structure": "a calculated one from the Alexandria database"}, "values": {"conductivity_W_per_m_K": 3.9, "conductivity_by_axis_W_per_m_K": {"a": 2.8, "b": 4.2, "c": 4.8}, "isotopically_pure_conductivity_W_per_m_K": 3.9, "conductivity_in_100_nm_grains_W_per_m_K": 2.7, "conductivity_by_axis_within_one_100_nm_grain_W_per_m_K": {"a": 2.0, "b": 2.9, "c": 3.1}, "frequency_below_which_heat_is_carried_in_100_nm_grains_cm-1": {"50%": 62, "90%": 171}, "percent_of_heat_by_the_lowest_three_branches_in_100_nm_grains": 56, "lattice_thermal_diffusivity_mm2_per_s": 1.7, "isochoric_heat_capacity_MJ_per_m3_K": 2.28, "heat_carriers": {"median_free_path_nm": 36, "median_speed_km_per_s": 2.4, "median_lifetime_ps": 13, "percent_of_heat_capacity_that_carries_half_the_heat": 0.57}, "frequency_below_which_heat_is_carried_cm-1": {"50%": 49, "90%": 123}, "percent_of_heat_by_frequency_cm-1": {"0 to 25": 11, "25 to 50": 40, "50 to 75": 24, "75 to 100": 9, "100 to 125": 7, "125 to 150": 2, "150 to 175": 1, "175 to 200": 1, "200 to 225": 0, "225 to 250": 1, "over 250": 5}, "percent_of_heat_by_branch": {"1": 21, "2": 26, "3": 22, "4": 5, "5": 4, "6": 1, "7 to 72": 21}, "modes_that_carry_the_most_heat": [{"branch": 3, "at": "q = (0, 0, 1/5)", "equivalent_wavevectors": 2, "frequency_cm-1": 46, "speed_km_per_s": 5.2, "lifetime_ps": 38, "percent_of_heat": 5.9}, {"branch": 3, "at": "q = (0, 1/9, 0)", "equivalent_wavevectors": 2, "frequency_cm-1": 34, "speed_km_per_s": 5.1, "lifetime_ps": 41, "percent_of_heat": 4.3}, {"branch": 2, "at": "q = (0, 1/9, 1/5)", "equivalent_wavevectors": 4, "frequency_cm-1": 30, "speed_km_per_s": 2.7, "lifetime_ps": 50, "percent_of_heat": 3.2}, {"branch": 2, "at": "q = (0, 1/9, 0)", "equivalent_wavevectors": 2, "frequency_cm-1": 20, "speed_km_per_s": 3.1, "lifetime_ps": 81, "percent_of_heat": 3.1}, {"branch": 1, "at": "q = (0, 0, 1/5)", "equivalent_wavevectors": 2, "frequency_cm-1": 20, "speed_km_per_s": 2.4, "lifetime_ps": 92, "percent_of_heat": 3.0}, {"branch": 1, "at": "q = (1/5, 1/9, 0)", "equivalent_wavevectors": 4, "frequency_cm-1": 27, "speed_km_per_s": 2.6, "lifetime_ps": 48, "percent_of_heat": 3.0}, {"branch": 3, "at": "q = (0, 1/9, 1/5)", "equivalent_wavevectors": 4, "frequency_cm-1": 57, "speed_km_per_s": 4.9, "lifetime_ps": 13, "percent_of_heat": 2.9}, {"branch": 2, "at": "q = (1/5, 1/9, 0)", "equivalent_wavevectors": 4, "frequency_cm-1": 29, "speed_km_per_s": 2.7, "lifetime_ps": 41, "percent_of_heat": 2.7}], "heat_capacity_weighted_anharmonic_linewidth_percent_of_frequency": 2.3, "cubic_forces_at_classical_thermal_displacements_percent_of_harmonic": 16, "four_phonon_percent_of_heat_carrying_phonons_scattering": 7, "tunnelling_percent_of_conductivity": 9}, "ground_state": {"method": "r²SCAN", "program": "dft", "energy_above_hull_meV_per_atom": 0, "magnetic_order": "none"}, "notes_on_the_results": {"notes": ["The conductivity would be 7% higher without four-phonon scattering, and unchanged in the relaxation-time approximation.", "Our own correction for the longest sound waves, which phono3py's mesh samples poorly, gives 16% of the conductivity.", "The grains' walls are taken to scatter every phonon. The conductivity in grains includes 0.36 W/(m K) of tunnelling, which was calculated again with the walls' scattering added to the modes' widths. The values by axis within one grain include tunnelling.", "Tunnelling isn't calculated again for the mean values without four-phonon scattering and with one isotope of each element, but is held at 0.36 W/(m K).", "By the fitted force constants, the lowest optical mode at Γ is 64 cm⁻¹, moving the atoms mostly along a, with 51% of its kinetic energy on La and 40% on Bi; and the lowest mode of the waves that double the cell, at q = (1/2, 0, 0), is 39 cm⁻¹, moving the atoms mostly along b, with 55% of its kinetic energy on Bi, 29% on La and 16% on O. Under 40 cm⁻¹ the fit can be off by tens of cm⁻¹, and can hide a weak instability. A mode can be low because its atoms are heavy, so these shares needn't show which atom is held most loosely.", "A separate calculation of its harmonic spectrum, by frozen waves, found no imaginary mode at its own wavevectors."]}, "run_times": {"this_property": ["Drawing of randomly displaced supercells: 2 s on 4 vCPUs (AMD EPYC).", "r²SCAN single point, 74 runs: from 9 s (72 atoms, 6 k-points) to 63 s (72 atoms, 18 k-points) on 16 vCPUs, summing to 28 min.", "r²SCAN DFPT permittivity and Born charges with their ground state (24 atoms, 72 k-points, further k-points of its own for the field's response): 1.9 min on 16 vCPUs (AMD EPYC).", "phono3py and FourPhonon, phonon Boltzmann transport with three-phonon scattering and randomly sampled four-phonon processes, after a fit of force constants to given forces (24 atoms, 225 three-phonon q-points): 6.2 min on 16 vCPUs (AMD EPYC).", "Together these used 9.7 vCPU-hours."]}}